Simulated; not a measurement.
{"formula": "Sr3MgPtO6", "space_group": "R-3c", "property": "point defect", "of": {"defect": "Co on Mg's site"}, "method": {"name": "r²SCAN supercell at one k-point, searched from several starting structures in PBEsol, corrected for its size, and set against HSE06's band edges", "program": "VASP 6.6.1, with our DFT code for the band edges and the permittivity, and pydefect 0.10.1 for the correction", "known_error": "Twenty-nine levels of Ti to Cu, nearly all in tetrahedral semiconductors, were 0.2 eV from measured ones on average, but both in gaps of over 3.5 eV were 0.8 too high; formation energies were 0.5 eV off for Schottky and Frenkel pairs, nearly all in halides, and a like calculation of neutral oxygen vacancies was 0.8 eV off."}, "notes": ["Charges from +3 to −1 were calculated, in a supercell of 66 atoms whose images lie 9.6 Å apart. There, at one mean-value k-point, away from Γ, VASP relaxed 28 defect structures with PBEsol, and then, with r²SCAN, the best at each charge that the defect held. A relaxation stops, often at its first step in the second functional, once it is predicted to gain under 4 meV more in the first or 8 meV in the second, and that gain is counted. One that runs out of steps may have up to 50 meV left. The size correction (after Kumagai and Oba) uses a static permittivity of 11.6 to 11.9 by axis.", "The band edges are HSE06's, by our DFT code, 4.5 eV apart. Aligned by the mean electrostatic potential, HSE06's valence-band top lies 0.89 eV below r²SCAN's, and its conduction-band bottom 0.49 eV above r²SCAN's, whose gap is 3.11 eV with the supercell's settings. These values leave out spin–orbit coupling, which narrows the ground state's gap by 0.07 eV. Unless it is said below, a deep level stays put while those edges move, so its depth changes by that edge's shift.", "Only the nearest neighbours are listed, so longer bonds may be left out.", "The remaining notes are on the crystal's structure and ground state.", "In our tests on compounds of Rh, Ir, Pd, Pt or Au with oxygen or a halogen, the gap in r²SCAN was typically 30 to 50% narrower than HSE06's, which may itself be too wide."], "caution": "Some of these results are doubtful; see the notes after them.", "values": {"stable_charges": null, "transition_levels": null, "formation_energy_with_fermi_level_at_valence_band_top_eV": null, "formation_energy_with_fermi_level_in_mid_gap_eV": null}, "structure": {"cell": {"a": 9.637, "c": 11.114}, "sites": [["Sr", "18e", 0.3655, 0, 0.25], ["Mg", "6a", 0, 0, 0.25], ["Pt", "6b", 0, 0, 0], ["O", "36f", 0.0211, 0.1724, 0.3841]], "relaxed_in": "r²SCAN", "starting_structure": "a measured one from the Crystallography Open Database"}, "ground_state": {"method": "r²SCAN", "program": "our DFT code", "energy_above_hull_meV_per_atom": 0, "magnetic_order": "none"}, "notes_on_the_results": {"notes": ["The defect's levels aren't settled, since at a charge of 0 and −1 a run didn't finish or didn't settle.", "The study goes on without counting those runs of the defect, so none of the numbers below is settled. As the Fermi level rises through the gap, the defect's charge goes from +2 to +1, then 0, then −1. (+2/+1) lies 0.19 eV above the valence-band top and 4.30 eV below the conduction-band bottom. (+1/0) lies 1.05 eV above the valence-band top and 3.44 eV below the conduction-band bottom. (0/−1) lies 3.57 eV above the valence-band top and 0.92 eV below the conduction-band bottom.", "At a charge of +1, with four unpaired electrons and 76% of the atoms' spin on one Co, it has 6 O at 2.06 to 2.09 Å, where Mg had 6 O at 2.16 Å. At a charge of 0, with three unpaired electrons and 88% of the atoms' spin on one Co, it has 6 O at 2.10 to 2.21 Å, where Mg had 6 O at 2.16 Å. At a charge of +2, with one unpaired electron and 92% of the atoms' spin on one Co, it has 6 O at 1.95 to 2.00 Å, where Mg had 6 O at 2.16 Å. At a charge of −1, with two unpaired electrons and 90% of the atoms' spin on one Co, it has 4 O at 1.99 to 2.22 Å, where Mg had 6 O at 2.16 Å (of which 2 O are now 2.83 Å away), and lies 0.6 Å off the site.", "Formation energy, not settled: 0.34 eV with the Fermi level in mid-gap (−0.89 eV at the valence-band top and −0.58 eV at the conduction-band bottom), under the conditions of growth that favour the defect most, with chemical potentials, counted from the elements at 0 K, of −1.73 eV for Co and −5.07 eV for Mg, in equilibrium with solid Sr₄PtO₆ from the Materials Project, solid CoPtO₂ from the Materials Project and solid SrCo₂O₄ (structure by analogy). Where the energy is below zero, the defect would form until it had moved the Fermi level.", "At a charge of +1 the defect can capture an electron from the conduction-band bottom, which frees 3.44 eV. Its luminescence isn't settled, since its levels aren't, so these numbers are only for information. The atoms then move, by 1.5 amu^½ Å in mass-weighted distance, and give 0.77 eV to phonons, so the emission peaks at 2.67 eV. Of that relaxation, 0.31 eV is the correction for the cell's size, mostly for the ions' polarisation beyond it. The motion and its forces are only those within the cell. By the forces that set off that motion, the phonons' mean energy is 56 meV, and so the Huang–Rhys factor is 14. That makes the band 0.49 eV wide at half its height in the cold, and 0.55 eV at 300 K. The two states' parabolas cross 2.3 eV up, which is the classical barrier to capture without light. Any error in HSE06's gap passes into these energies.", "At a charge of 0 and −1 at least one starting structure didn't settle, or rearranged the whole cell, and is left out. Where Co has a partly filled d or f shell, its levels are less sure, since r²SCAN misplaces such a shell. The spin isn't settled, since with two unpaired electrons the charge of +1 lies only about 0.07 eV higher than with four. That near the valence-band top, and at so high a charge, (+2/+1) may not lie in the gap at all, given the error of the correction for the cell's size."]}, "run_times": {"this_property": ["Our DFT code, r²SCAN single point (22 atoms, 32 k-points): 12 s on 4 vCPUs (AMD EPYC).", "Our DFT code, HSE06 single point with band energies (22 atoms, 3×3×3 k-mesh, bands at 3 k-points): 65 s on 16 vCPUs (AMD EPYC).", "Our DFT code, r²SCAN single point with band energies (22 atoms, 80 k-points, bands at 4 k-points): 21 s on 4 vCPUs (AMD EPYC).", "Our DFT code, r²SCAN DFPT Γ-point phonons, permittivity and Born charges with their ground state (22 atoms, 32 k-points, further k-points of its own for the field's response): 38 s on 16 vCPUs (AMD EPYC).", "pydefect, finite-size charge corrections, 32 runs: 2 to 3 s each on 4 vCPUs, summing to 67 s.", "Its runs, timed or not, include those on the perfect crystal, and any on an element, but not those behind its hull of competing phases."]}}